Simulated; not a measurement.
{"formula": "TiTa5Ir2", "space_group": "P-4m2", "property": "Bader charges", "method": {"name": "r²SCAN, with Bader's analysis of the density", "program": "our DFT code", "known_error": "In our tests on over 100 crystals, our DFT code's and VASP's mean charges of an element differed by 0.01 e in the median, and by about 0.3 e at most, in perchlorates, where our DFT code's match a calculation with all the electrons."}, "notes": ["Sites are numbered by element in the order of the structure's list, and are given only where an element's atoms differ by 0.05 e or more.", "A Bader charge is not an oxidation state: in a salt it's usually smaller, and in an alloy it also counts how the atoms share the space.", "Our own script averages the atoms' charges, and gives any maximum of the density on a bond between two like atoms of a non-metal or metalloid to those atoms.", "Electrons between the atoms, as in an electride, count as an atom's unless the density has a maximum there.", "The values leave out spin–orbit coupling."], "structure": {"cell": {"a": 5.128, "c": 5.084}, "sites": [["Ti", "1a", 0, 0, 0], ["Ta", "1d", 0, 0, 0.5], ["Ta", "4k", 0.2501, 0.5, 0.2471], ["Ir", "2g", 0, 0.5, 0.749]], "relaxed_in": "r²SCAN", "starting_structure": "a calculated one from the Open Quantum Materials Database"}, "values": {"mean_charges_e": {"Ti": 1.25, "Ta": 0.71, "Ir": -2.39}, "charges_of_unlike_sites_e": {"Ta1": 0.61, "Ta2": 0.73}, "mean_basin_volumes_Å3": {"Ti": 10.0, "Ta": 15.2, "Ir": 23.8}}, "ground_state": {"method": "r²SCAN", "program": "our DFT code", "energy_above_hull_meV_per_atom": 0, "magnetic_order": "none"}, "run_times": {"this_property": ["Our DFT code, r²SCAN single point with Bader charges (8 atoms, 640 k-points): 50 s on 4 vCPUs (AMD EPYC)."]}}